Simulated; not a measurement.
{"formula": "NaInSe2", "space_group": "R-3m", "property": "relaxed structure and ground state", "method": {"name": "vdW-DF-cx", "program": "VASP 6.6.1", "in_general": "The crystal is relaxed with density functional theory in VASP, a plane-wave PAW code, using vdW-DF-cx, a nonlocal van der Waals functional, with spin. DFT starts from a learned potential's guess (PET-MAD or PET-OMat) where that lies near the starting structure, and from the starting structure too where the guess goes far. A few collinear magnetic orders are tried wherever a moment survives, and the relaxation keeps the starting symmetry unless such an order lowers it. All this is at 0 K, for perfectly ordered crystals, without zero-point energy, spin–orbit coupling or a Hubbard U. VASP gives the energies, forces and stresses, and our own optimiser moves the atoms and the cell, with the stress corrected for the finite cutoff."}, "values": {"volume_Å3_per_atom": 24.1, "density_g_per_cm3": 5.09, "formation_energy_eV_per_atom": -0.818, "band_gap_eV": 1.03, "least_direct_gap_eV": 1.21, "magnetic_order": "none"}, "structure": {"cell": {"a": 3.989, "c": 20.994}, "sites": [["Na", "3a", 0, 0, 0], ["In", "3b", 0, 0, 0.5], ["Se", "6c", 0, 0, 0.2405]], "relaxed_in": "vdW-DF-cx", "starting_structure": "a measured one from the Crystallography Open Database", "before_relaxation": {"space_group": "R-3m", "cell": {"a": 3.972, "c": 20.89}, "sites": [["Na", "3a", 0, 0, 0], ["In", "3b", 0, 0, 0.5], ["Se", "6c", 0, 0, 0.24]]}}, "measured": ["Measured at an unlisted temperature: a = 3.972 Å and c = 20.890 Å (Hoppe et al., Zeitschrift für anorganische und allgemeine Chemie 309, 49, 1961; COD 1537426). The relaxed volume is 1.4% larger. In the measured cell, the relaxed fractional coordinates put every atom within 0.01 Å of its measured place."], "notes_on_the_results": {"notes": ["Relaxed NaInSe₂: space group R-3m, 4 atoms in the primitive cell, 24.10 Å³ per atom, 5.09 g/cm³", "Neighbours: Na has 6 Se at 3.02 Å [NaSe₆ octahedron, angles 83 to 97°]. In has 6 Se at 2.78 Å [InSe₆ octahedron]. Se has 3 In at 2.78 Å and 3 Na at 3.02 Å. The shortest Na–Na distance is 3.99 Å and In–In 3.99 Å.", "Formation energy: −0.818 eV per atom, from bcc Na (space group Im-3m), tetragonal In (space group I4/mmm) and trigonal Se (space group P3_121).", "Magnetism: no moments survive from a start with parallel spins.", "Band gap (vdW-DF-cx): 1.03 eV, indirect, from a point near k = (0, 0.13, 1.08) to the zone-boundary point k = (0, 0.5, 1). The least direct gap is 1.21 eV, at Γ. Here k is in the reciprocal axes of the conventional cell."]}, "run_times": {"this_calculation": ["VASP, vdW-DF-cx single point, 2 runs (4 atoms): 20 s (242 k-points) and 24 s (49 k-points, spin-polarised, light settings) on 16 vCPUs (AMD EPYC).", "The learned potential PET-OMat, finite-difference Hessian to precondition DFT's relaxation (4 atoms): 7 s on 4 vCPUs (AMD EPYC).", "VASP, vdW-DF-cx relaxation (4 atoms, 49 k-points, 3 steps): 38 s on 16 vCPUs (AMD EPYC).", "VASP, vdW-DF-cx single point with band energies (4 atoms, 108 k-points, bands at 160 k-points): 51 s on 16 vCPUs (Intel Xeon).", "Together these used 36 vCPU-minutes."]}}